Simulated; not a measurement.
{"formula": "Eu2FeSbO7", "space_group": "Imma", "property": "orbital make-up of the electronic states", "method": {"name": "r²SCAN+U (U = 2.5 eV on Fe), with Löwdin's projections of the states", "program": "our DFT code", "known_error": "In our tests on eleven compounds of Cr to Ni, VASP's U, which acts on other orbitals than our DFT code's, gave the d states 1 to 9 points more of the valence edge, in one made the lowest empty state another band's, and moved the d states' centre up by up to 0.4 eV and the anion's p down by up to 0.6 in the five where those were compared, while another choice of orbitals often changes a share by 10 to 60% of itself."}, "notes": ["Our DFT code projects the states on free atoms' orbitals, made orthogonal by Löwdin's method, and our own script averages over energy, so counts and shares are approximate.", "The values leave out spin–orbit coupling.", "The remaining notes are on the crystal's structure and ground state.", "r²SCAN puts Eu's filled 4f levels too high, which narrows the gap of a compound of divalent Eu or closes it, and its volume can be 5% too small. It also binds trivalent Eu too weakly, by about 0.6 eV for each Eu atom beyond its usual error, in our test against measurement.", "Beside the open 4f shell of trivalent Ce, Eu or Yb, the gap in r²SCAN+U usually opens at the 4f levels, and was 4 to 8 times too narrow in our tests on five oxides.", "r²SCAN+U can choose the wrong magnetic order, or give one to a crystal that really has none."], "caution": "The crystal's structure or ground state is in some doubt; see the notes after the results.", "structure": {"cell": {"a": 7.268, "b": 7.387, "c": 10.327}, "sites": [["Eu", "4a", 0, 0, 0], ["Eu", "4c", 0.25, 0.25, 0.25], ["Fe", "4d", 0.25, 0.25, 0.75], ["Sb", "4b", 0, 0, 0.5], ["O", "4e", 0, 0.25, 0.1271], ["O", "4e", 0, 0.25, 0.4242], ["O", "4e", 0, 0.25, 0.8349], ["O", "16j", 0.2007, 0.0395, 0.6252]], "relaxed_in": "r²SCAN+U (U = 2.5 eV on Fe)", "starting_structure": "a calculated one from the Materials Project"}, "values": {"filled_shells": null, "shares_of_the_band_edges_percent": null}, "ground_state": {"method": "r²SCAN+U", "program": "our DFT code", "energy_above_hull_meV_per_atom": 0, "magnetic_order": "ferrimagnetic"}, "notes_on_the_results": {"notes": ["A run for this analysis departs from the ground state's: a moment differs by 11.88 μB. So one of the two isn't converged, or they are in different states. For that reason its figures, which follow, don't count as the crystal's values. Filled states per atom, of the shells that this analysis covers, with their centre, and in brackets their mean energies around the 10% and the 90% mark: Eu 5d, 1.1 electrons at −3.31 eV (−5.12 to −1.52); Eu 4f, 6.2 electrons at −1.17 eV (−2.11 to −0.50); Fe 3d, 5.6 electrons at −5.70 eV (−6.79 to −1.90); Sb 5s, 0.7 electrons at −8.52 eV (−9.41 to −5.03); Sb 5p, 1.1 electrons at −5.32 eV (−7.10 to −3.22); O 2p, 5.0 electrons at −2.88 eV (−5.57 to −1.09). Energies are from the valence-band top, and states are counted down to −12 eV, or −17 for Sb 5s. A shell may have gaps between its marks, and a little weight in a distant band can pull either one far out. The d shell of Eu is wide enough to take in part of its neighbours' states, so its count can be too high. The U lowers the filled states of the shell that it acts on and raises the empty ones, so these figures depend on its size.", "A run for this analysis departs from the ground state's: a moment differs by 11.88 μB. So one of the two isn't converged, or they are in different states. For that reason its figures, which follow, don't count as the crystal's values. States within 0.3 eV of the valence-band top: 57% O 2p, 27% Eu 4f, 11% Fe 3d, 2% Eu 5d and 3% in other orbitals. The highest filled state itself is 69% O 2p, 14% Fe 3d, 11% Eu 4f, 2% Eu 5d and 4% in other orbitals. States within 0.3 eV of the conduction-band bottom: 83% Eu 4f, 13% O 2p and 1% Eu 5d. The lowest empty state itself is 87% Eu 4f and 11% O 2p. The analysis covers only Eu 5d, Eu 4f, Fe 3d, Sb 5s, Sb 5p and O 2p, so any other shell, such as the s of Eu and Fe, counts among the other orbitals, however large its part. The other spin's edge lies 0.07 eV below the top and 2.32 eV above the bottom. The top and the bottom have the same spin. The U lowers the filled states of the shell that it acts on and raises the empty ones, so these figures depend on its size.", "The remaining notes are on the crystal's structure and ground state.", "Its Eu has a moment of about 6 μB, which marks it as trivalent, or nearly so. The real trivalent ion has no moment in its ground state, since its orbital moment, which is left out here, cancels its spin. r²SCAN+U also puts its one empty majority-spin 4f level at or just above the Fermi level, which closes any real gap or makes it far too narrow.", "In its magnetic order, a distortion shifts atoms by up to 0.01 Å, which is averaged out in the structure that is given.", "The electrons with a U may settle in several states, and this is the lowest that a search found in this cell."]}, "run_times": {"this_property": ["Our DFT code, r²SCAN+U single point with density of states, with its SCF unconverged, 2 runs (22 atoms, 810-point k-mesh for the density of states, spin-polarised): 5.0 min (7×7×7 k-mesh) and 7.2 min (5×5×5 k-mesh) on 16 vCPUs.", "Our DFT code, r²SCAN+U single point with density of states, 2 runs (22 atoms, 810-point k-mesh for the density of states, spin-polarised): 8.0 min (5×5×5 k-mesh) and 14 min (7×7×7 k-mesh) on 32 vCPUs (Intel Xeon).", "Together these used 15 vCPU-hours."]}}